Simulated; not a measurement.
{"formula": "Sc2O3", "space_group": "Ia-3", "property": "the gap in a hybrid whose exact exchange follows the crystal's screening at every distance", "method": {"name": "a range-separated dielectric-dependent hybrid, starting from the crystal as relaxed in r²SCAN", "program": "dft", "run_in": "DD-RSH-CAM", "in_general": "DD-RSH-CAM (Chen et al., 2018, Phys. Rev. Materials 2, 073803) has full exact exchange at short range, and at long range a share 1/ε∞, by r²SCAN. Elements beyond Ni bring spin–orbit coupling, except beside some lanthanides. Zero-point motion is omitted. On 37 semiconductors without O or Cu, at measured cells, its mean error was 0.16 eV, and plain HSE06's 0.22. Many oxides' gaps are 0.5 to 1 eV too wide. The DFT code gives the permittivity, the screening and the levels. Our own scripts fit the range, and find the band edges, taking levels between the k-mesh's points from a like hybrid of shorter range."}, "notes": ["The DFT code calculated the crystal as relaxed in r²SCAN, with no atom moved, and made its orbitals self-consistent in the dielectric-dependent hybrid DD-RSH-CAM. Here its share of exact exchange falls from 100% at short range to 23.5% at long range, and the rest is PBE's. The share is half way down when two electrons are 0.33 Å apart.", "The share at long range is the inverse of the electronic permittivity, which by perturbation theory in r²SCAN is 4.26."], "values": {"band_gap_by_DD-RSH-CAM_in_eV": 7.23, "excess_of_the_least_direct_gap_over_the_band_gap_by_DD-RSH-CAM_in_eV": 0, "electronic_permittivity_by_r²SCAN": 4.26, "inverse_range_of_the_screening_in_Å⁻¹": 1.44}, "structure": {"cell": {"a": 9.836}, "sites": [["Sc", "8a", 0, 0, 0], ["Sc", "24d", 0.2859, 0, 0.25], ["O", "48e", 0.0955, 0.1415, 0.6311]], "relaxed_in": "r²SCAN", "starting_structure": "a measured one from the Crystallography Open Database"}, "notes_on_the_results": {"notes": ["The inverse range, μ = 1.44 Å⁻¹, is fitted to the screening, as calculated at 1984 wavevectors in the random-phase approximation on r²SCAN's bands.", "Band gap in DD-RSH-CAM, without spin–orbit coupling: 7.23 eV, direct, at Γ."]}, "run_times": {"this_calculation": ["r²SCAN DFPT permittivity and Born charges with their ground state (40 atoms, 3×3×3 k-mesh): 2.2 min on 16 vCPUs (Intel Xeon).", "RPA@r²SCAN dielectric matrix at one q-point with its ground state (40 atoms, 1 k-point, 1,985 empty bands, 150 eV screening cutoff): 38 s on 16 vCPUs (AMD EPYC).", "DD-RSH-CAM single point (40 atoms, 3×3×3 k-mesh): 2.4 min on 16 vCPUs (Intel Xeon).", "DD-RSH-CAM's screened stand-in single point with band energies (40 atoms, 3×3×3 k-mesh, bands at 3 k-points): 2.3 min on 16 vCPUs (AMD EPYC).", "Together these used 2.0 vCPU-hours."]}}